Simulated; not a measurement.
{"formula": "Nb4MoMn", "space_group": "P4/mmm", "property": "relaxed structure and formation energy", "method": {"name": "r²SCAN", "program": "dft", "known_error": "On alloys and other crystals with few anions or none in our tests, it missed measured formation enthalpies by 0.05 eV per atom and volumes by 1.5% on average. Its competing phases and elements may have used any of our builds. Put on one zero, their energies agreed within 0.13 meV per atom in nine of ten, but about one magnetic run in fifty ended in another state."}, "notes": ["A learned potential took the relaxation's first steps, and DFT finished it. No distortion of lower symmetry was looked for, except any that an order of spins or orbitals brings, so the crystal may be unstable against one.", "The hull is built from a list of measured and predicted phases of these elements, in the same method. Most of those were relaxed by a learned potential and then loosely by DFT, which in a few left the potential's cell as it was.", "In our tests the cohesive energies of 22 transition metals missed by 0.4 eV per atom on average, and a compound carries its elements' errors in proportion.", "The states at the Fermi level are averaged over about 0.1 eV.", "A label such as Nb1 counts that element's sites, in the structure's order.", "The formation energy is relative to bcc Nb, bcc Mo and antiferromagnetic δ-Mn (lower in r²SCAN than its usual form).", "Our list of phases has no other structure of this formula, so none was compared."], "structure": {"cell": {"a": 3.175, "c": 9.739}, "sites": [["Nb", "2g", 0, 0, 0.3472], ["Nb", "2h", 0.5, 0.5, 0.164], ["Mo", "1a", 0, 0, 0], ["Mn", "1d", 0.5, 0.5, 0.5]], "relaxed_in": "r²SCAN", "before_relaxation": {"source": "a guess, made by putting other elements into a known structure and scaling its cell", "space_group": "P4/mmm", "cell": {"a": 3.169, "c": 9.779}, "sites": [["Nb", "2g", 0, 0, 0.3476], ["Nb", "2h", 0.5, 0.5, 0.1634], ["Mo", "1a", 0, 0, 0], ["Mn", "1d", 0.5, 0.5, 0.5]]}}, "values": {"formation_energy_eV_per_atom": -0.012, "energy_above_hull_meV_per_atom": 47, "cohesive_energy_eV_per_atom": 5.78, "band_gap_eV": 0.0, "states_at_fermi_level_per_eV_per_atom": 0.59, "unenhanced_sommerfeld_coefficient_mJ_per_K2_per_mol_of_atoms": 1.4, "density_g_per_cm3": 8.84, "volume_Å3_per_atom": 16.36, "magnetic_order": "none", "dimensions_of_bonding": 3, "is_polar": false, "nearest_neighbours_Å": {"Nb–Mn": 2.69, "Nb–Mo": 2.76}, "neighbours": {"Nb1": "4 Mn at 2.69 Å, 9 Nb (4 at 2.87, 1 at 2.98 and 4 at 3.17 Å) and 1 Mo at 3.38 Å", "Nb2": "4 Mo at 2.76 Å, 9 Nb (4 at 2.87, 4 at 3.17 and 1 at 3.19 Å) and 1 Mn at 3.27 Å", "Mo": "10 Nb (8 at 2.76 and 2 at 3.38 Å) and 4 Mo at 3.17 Å", "Mn": "10 Nb (8 at 2.69 and 2 at 3.27 Å) and 4 Mn at 3.17 Å"}, "lowest_mixture_of_other_formulas": [{"formula": "Nb2Mo", "space_group": "I4/mmm", "share_of_atoms": 0.5, "formation_energy_eV_per_atom": -0.1, "structure_is_from": "Alexandria"}, {"formula": "NbMn2", "space_group": "Ama2", "share_of_atoms": 0.25, "formation_energy_eV_per_atom": -0.037}, {"formula": "Nb", "share_of_atoms": 0.25}], "energy_above_that_mixture_meV_per_atom": 47}, "notes_on_the_results": {"notes": ["This is the lowest state found from 11 collinear starts. With the two compared states relaxed and with the full k-points, this state lies 23 meV per Mn below the state whose large Mn spins are parallel."]}, "run_times": {"relaxation_and_ground_state": ["The learned potential PET-OMat, first guess at the structure, which DFT may not use (6 atoms): 7 s on 4 vCPUs (AMD EPYC).", "r²SCAN single point, 2 runs (6 atoms, spin-polarised): 11 s (100 k-points) and 28 s (288 k-points, light settings) on 4 vCPUs (AMD EPYC).", "r²SCAN relaxation, 4 runs (6 atoms): from 8 s (864 k-points, 5 steps) to 13 s (324 k-points, spin-polarised, 7 steps) on 16 vCPUs (AMD EPYC), summing to 44 s.", "r²SCAN single point, 15 runs: from 8 s (6 atoms, 324 k-points, light settings) to 45 s (12 atoms, 200 k-points, spin-polarised, light settings) on 4 vCPUs (AMD EPYC), summing to 5.8 min.", "r²SCAN single point (24 atoms, 96 k-points, spin-polarised, light settings): 32 s on 16 vCPUs (AMD EPYC).", "r²SCAN single point with band energies (6 atoms, 432 k-points, bands at 207 k-points): 17 s on 4 vCPUs (AMD EPYC).", "Together these used 48 vCPU-minutes."]}}